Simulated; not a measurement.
{"formula": "Ba3WO6", "space_group": "P1", "property": "spin–orbit splittings at the band edges", "method": {"name": "r²SCAN with spin–orbit coupling", "program": "dft", "known_error": "In our tests on 11 semiconductors with no atom heavier than tellurium, r²SCAN's split-off energies were typically 5% under the measured ones (in Carrier and Wei, arXiv:cond-mat/0403409), while its gaps are usually too narrow, and its spin splittings have had only one test against measurement (Sakano et al., arXiv:1205.3005)."}, "notes": ["The bands, and so the gap, were made self-consistent with spin–orbit coupling, with no atom moved.", "Coordinates of k are in the reciprocal axes of the conventional cell.", "The remaining notes are on the crystal's structure and ground state.", "In a wide-gap oxide of Ti, V, Nb, Ta, Mo or W, the gap in r²SCAN is typically 0 to 15% below the measured edge of absorption, by our tests."], "caution": "The crystal's structure or ground state is in some doubt; see the notes after the results.", "values": {"r²SCAN_gap_without_the_coupling_eV": 3.36, "r²SCAN_gap_with_the_coupling_eV": 3.32, "valence_top_at": "zone-boundary point k = (0, 0.5, 0.5)", "conduction_bottom_at": "zone-boundary point k = (0, 0.5, 0)", "valence_spin_splitting_meV": 0, "valence_spin_splitting_coefficient_α_eV_Å": "under 0.05", "conduction_spin_splitting_meV": 0, "conduction_spin_splitting_coefficient_α_eV_Å": 0.07}, "structure": {"cell": {"a": 10.686, "b": 10.559, "c": 10.661, "alpha": 79.94, "beta": 69.73, "gamma": 59.86}, "sites": [["Ba", "1a", 0, 0, 0], ["Ba", "1a", 0.0296, 0.0684, 0.6357], ["Ba", "1a", 0.1029, 0.3801, 0.3822], ["Ba", "1a", 0.0813, 0.7539, 0.5051], ["Ba", "1a", 0.2264, 0.661, 0.128], ["Ba", "1a", 0.2945, 0.2994, -0.0055], ["Ba", "1a", 0.3084, 0.0483, 0.81], ["Ba", "1a", 0.3664, 0.3555, 0.596], ["Ba", "1a", 0.3958, 0.0194, 0.4504], ["Ba", "1a", 0.4894, 0.6767, 0.337], ["Ba", "1a", 0.569, 0.7329, 0.9551], ["Ba", "1a", 0.6076, 0.0177, 0.1069], ["Ba", "1a", 0.6655, 0.3452, 0.8948], ["Ba", "1a", 0.7067, 0.3701, 0.5442], ["Ba", "1a", 0.7159, 0.71, 0.5921], ["Ba", "1a", 0.7731, 0.0389, 0.3665], ["Ba", "1a", 0.871, 0.3724, 0.1366], ["Ba", "1a", 0.9872, 0.6691, 0.8829], ["W", "1a", 0.0089, 0.3805, 0.7384], ["W", "1a", 0.177, 0.0303, 0.2446], ["W", "1a", 0.3447, 0.692, 0.7531], ["W", "1a", 0.5187, 0.3618, 0.2389], ["W", "1a", 0.6753, 0.0374, 0.7421], ["W", "1a", 0.8516, 0.6849, 0.2399], ["O", "1a", 0.033, 0.5156, 0.1476], ["O", "1a", 0.0581, 0.5204, 0.6236], ["O", "1a", 0.065, 0.9298, 0.2498], ["O", "1a", 0.1389, 0.1226, 0.0801], ["O", "1a", 0.1363, 0.8147, 0.7505], ["O", "1a", 0.1478, 0.359, 0.8271], ["O", "1a", 0.1919, 0.2226, 0.6127], ["O", "1a", 0.2158, 0.9288, 0.4145], ["O", "1a", 0.2963, 0.1258, 0.2348], ["O", "1a", 0.2848, 0.565, 0.8766], ["O", "1a", 0.2985, 0.8046, 0.9088], ["O", "1a", 0.3332, 0.518, 0.34], ["O", "1a", 0.3624, 0.8604, 0.1622], ["O", "1a", 0.3938, 0.5908, 0.5966], ["O", "1a", 0.4011, 0.8369, 0.6435], ["O", "1a", 0.4351, 0.3504, 0.1133], ["O", "1a", 0.4799, 0.2185, 0.3518], ["O", "1a", 0.5251, 0.0176, 0.9004], ["O", "1a", 0.5544, 0.5818, 0.7536], ["O", "1a", 0.5665, 0.5065, 0.1211], ["O", "1a", 0.5676, 0.0328, 0.6286], ["O", "1a", 0.6294, 0.3649, 0.3471], ["O", "1a", 0.553, 0.2485, 0.7533], ["O", "1a", 0.6745, 0.8529, 0.3381], ["O", "1a", 0.7185, 0.2029, 0.1367], ["O", "1a", 0.7408, 0.693, 0.1264], ["O", "1a", 0.7979, 0.8282, 0.7284], ["O", "1a", 0.7842, 0.5577, 0.3631], ["O", "1a", 0.7775, 0.0487, 0.8555], ["O", "1a", 0.8417, 0.5115, 0.8651], ["O", "1a", 0.8212, 1.0582, 0.5821], ["O", "1a", 0.8975, 0.3856, 0.6283], ["O", "1a", 0.9126, 0.8127, 0.1137], ["O", "1a", 0.9561, 0.6863, 0.3565], ["O", "1a", 1.001, 0.194, 0.3489], ["O", "1a", 0.9832, 0.2189, 0.8408]], "relaxed_in": "r²SCAN", "starting_structure": "a guess, made by putting other elements into another crystal's structure, and relaxing or resizing it with learned potentials"}, "ground_state": {"method": "r²SCAN", "program": "dft", "energy_above_hull_meV_per_atom": 0, "magnetic_order": "none"}, "notes_on_the_results": {"notes": ["Without the coupling, neither edge is a threefold level that lies clear of the other bands, so no split-off energy is given.", "Spins at the valence edge: the band's two branches lie within 1 meV of each other. Near the zone-boundary point k = (0, 0.5, 0.5) they have no splitting that is linear in k, or one with a coefficient under 0.05 eV Å. The fit gives about 0.013, which is too small to be resolved here.", "Spins at the conduction edge: the band's two branches lie within 1 meV of each other. Near the zone-boundary point k = (0, 0.5, 0) they part by 2αk, with a linear coefficient α of 0.07 eV Å roughly along [1 −1 1], under 0.05 roughly along [3 1 −2], and next to nothing at right angles to both. The spins mix Rashba's pattern with a radial one. Their component along any one axis makes up at most 81% of their squared length, with each direction of k weighted by its splitting squared. Rashba's pattern makes up 25% of the spins' squared length, with the same weights.", "The remaining notes are on the crystal's structure and ground state.", "The crystal's relaxation moved far from the starting structure."]}, "run_times": {"this_property": ["r²SCAN+SOC single point with band energies (60 atoms, 18 k-points, with a search for the band edges over many further k-points): 11 min on 16 vCPUs (AMD EPYC)."]}}